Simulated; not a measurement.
{"material": "amorphous SiO₂/largely crystalline HfO₂ with an oxide layer of 50% B and 50% La", "family": "dipole layers between amorphous silica and largely crystalline hafnia", "design": {"dopant": "B", "codopant": "La", "share": 50}, "added_cations_1e14_per_cm2": {"B": 3.63, "La": 3.63}, "method": "Learned potentials made this structure. NEP89 quenched the two films, and PET-MAD relaxed them, and then, with every mass set to 25 u, melted the middle of the stack at 5000 K, held it at 3200 K for 4.5 ps, cooled it to 1400 K in 9 ps and then to 100 K, and relaxed it. r²SCAN at 500 eV (PAW, Γ point, dipole correction) then relaxed it for up to 12 steps, towards 0.12 eV/Å. Atoms tagged 0 stayed where the potentials put them, and those tagged 2 moved as one body. The undoped stacks' and crystalline oxides' values were calculated beforehand in the DFT code, with the same PAW files. A threshold shift is the vacuum step of a blank, which is the same stack with a layer of HfO₂, less this stack's.", "check_against_measurements": "This method missed its check: for six elements, differences between mean shifts were 0.32 V off, where 0.25 was allowed and predicting no change gives 0.44. That supports a large change's direction, and not its size. The other quantities are unchecked.", "limits": "There is no silicon channel, gate metal or fixed charge, and the layer was put at the interface by hand. The potentials have no explicit long-range electrostatics. PET-MAD's energies favour large dipoles more than r²SCAN's do, so it probably exaggerates differences between layers. The slab's free faces can set its gap. The melt's height is fixed by an assumed volume for each oxide, which the added thickness mostly repeats.", "note": "This is one small glass. Its step scatters from glass to glass by 0.6 to 1.2 V, depending on the layer, so only the mean of many is a prediction. A state's shares are as the DFT code divides it among the atoms, and another division would give other shares.", "zero_of_the_shifts": "The blank only adds HfO₂ to HfO₂, which should shift nothing, yet its vacuum step lies 0.26 ± 0.05 V from that of the stack with no layer, for an unknown cause. So the zero of these shifts is unsure by about that much, and those from the blank were mostly more negative than the measured ones.", "threshold_shift_of_all_cells_V": {"mean": -0.439, "standard_error": 0.071, "cells": 127, "mean_from_the_stack_with_no_layer": -0.179}, "r2SCAN": {"vacuum_step_hafnia_less_silica_eV": -1.049, "slab_gap_eV": 4.025, "highest_filled_state_shares": {"Si": 0.0, "O": 0.95, "Hf": 0.04, "B": 0.0, "La": 0.01}, "lowest_empty_state_shares": {"Si": 0.0, "O": 0.42, "Hf": 0.58, "B": 0.0, "La": 0.0}, "threshold_shift_V": -1.353, "largest_force_left_eV_per_angstrom": 0.095, "dopants": {"B": {"effective_coordination_number": 3.2, "oxygen_bond_angstrom": 1.399, "share_of_its_oxygens_on_Si": 0.33, "share_of_its_oxygens_on_Hf": 0.58}, "La": {"effective_coordination_number": 5.18, "oxygen_bond_angstrom": 2.422, "share_of_its_oxygens_on_Si": 0.35, "share_of_its_oxygens_on_Hf": 0.59}}, "Si_O_Si_bridges": 43, "oxygens_on_one_Si": 10, "O_O_bonds": 0}, "structure_from_the_learned_potentials": {"cell_angstrom": [10.5, 10.5, 29.0], "elements": "Si O O O O O Si Si Si O O Si O O O O Si O Si O O Si Si O O O Si O O Si O O Si Si O Si O Si O O Si Si Si O O O O O Si O O O O O O O O O Si O O O Si O Si O Si O O O Si O Hf Hf Hf O O O O O O O O O O O O Hf Hf Hf O O Hf Hf Hf O Hf Hf O Hf Hf O O O O O Hf O O O Hf Hf O Hf O O O Hf O Hf O O O O O O O O Hf O O O O O O Hf Hf Hf O Hf O O O O O O O O O B La B B La O O O La O O B O O La", "tags": "11100010111010010101100000010100011110001100100101010010101101101001010122221122211221111112112221212121112211112111221221111222221221212221112211111111111111111111", "positions_angstrom": [[9.702, 6.075, 11.053], [9.042, 5.189, 9.888], [4.542, 9.448, 10.209], [1.648, 9.165, 5.672], [3.771, 7.743, 5.294], [7.476, 1.032, 5.935], [2.621, 3.281, 11.967], [8.667, 5.42, 8.348], [7.21, 8.42, 14.434], [1.312, 2.468, 11.494], [6.248, 3.511, 11.261], [5.131, 8.196, 6.081], [0.048, 0.348, 12.7], [7.151, 5.95, 8.228], [3.136, 3.356, 7.237], [7.583, 9.046, 12.927], [9.757, 3.975, 6.325], [9.896, 5.04, 12.308], [4.71, 3.02, 7.209], [3.881, 2.617, 11.183], [1.899, 4.54, 9.226], [0.182, 9.459, 6.288], [2.316, 7.725, 5.99], [6.136, 0.165, 7.957], [9.752, 8.157, 5.95], [8.655, 4.036, 7.514], [6.038, 0.501, 6.397], [8.187, 7.135, 14.654], [9.465, 2.635, 5.52], [2.104, 5.764, 10.25], [4.958, 1.707, 6.271], [1.26, 6.576, 5.571], [10.224, 6.617, 6.135], [3.756, 9.241, 11.65], [6.476, 1.752, 16.695], [5.34, 2.575, 10.358], [0.021, 5.495, 15.15], [5.891, 5.716, 7.239], [1.317, 1.88, 8.539], [0.708, 3.971, 7.043], [5.946, 10.197, 9.588], [5.186, 6.966, 12.928], [0.189, 0.71, 8.697], [9.818, 6.382, 7.707], [8.853, 7.431, 11.248], [0.458, 9.828, 7.864], [9.933, 0.17, 5.572], [5.955, 1.064, 10.437], [9.016, 1.282, 6.288], [2.531, 4.926, 11.596], [6.062, 6.858, 6.065], [10.245, 0.761, 10.249], [9.345, 1.273, 7.909], [4.539, 5.926, 8.131], [3.162, 6.945, 9.881], [2.402, 7.455, 7.6], [6.289, 7.124, 11.722], [9.585, 5.311, 5.397], [10.458, 1.587, 11.65], [2.726, 3.407, 13.561], [4.741, 8.423, 7.652], [2.173, 9.613, 11.533], [1.276, 9.802, 12.936], [5.104, 2.772, 8.753], [7.464, 8.246, 11.511], [5.697, 9.625, 5.574], [1.774, 3.389, 8.108], [0.736, 6.515, 10.702], [5.662, 4.224, 6.639], [3.832, 7.707, 12.312], [3.788, 7.325, 8.407], [7.115, 9.2, 10.199], [4.559, 4.526, 23.266], [8.059, 9.779, 23.285], [6.309, 1.862, 22.17], [8.059, 0.747, 21.892], [5.946, 9.769, 19.334], [4.48, 1.962, 15.251], [6.31, 8.484, 23.654], [4.56, 3.273, 21.682], [8.062, 8.528, 21.699], [2.78, 2.027, 20.014], [2.256, 0.254, 13.893], [6.307, 5.674, 23.699], [6.306, 0.428, 23.706], [4.349, 2.691, 17.484], [6.737, 4.442, 18.999], [0.907, 6.118, 16.956], [4.73, 8.274, 19.611], [6.745, 10.185, 17.492], [8.113, 0.646, 18.66], [4.559, 0.746, 21.884], [1.154, 8.098, 19.463], [0.631, 4.03, 19.693], [4.558, 9.78, 23.281], [1.058, 0.747, 21.885], [1.059, 4.528, 23.272], [7.913, 6.171, 18.816], [4.561, 8.526, 21.698], [8.049, 2.843, 19.302], [8.057, 4.526, 23.27], [9.249, 4.584, 19.568], [2.809, 0.43, 23.702], [0.007, 9.905, 19.401], [2.588, 9.737, 19.108], [6.671, 3.96, 15.759], [2.81, 7.116, 22.179], [9.805, 3.234, 23.645], [1.117, 2.985, 18.099], [4.337, 10.124, 12.919], [4.538, 3.087, 19.514], [1.302, 0.979, 18.961], [9.812, 8.487, 23.655], [8.561, 9.43, 19.756], [1.138, 5.826, 18.915], [7.178, 9.479, 15.635], [8.059, 6.002, 21.886], [9.808, 1.865, 22.174], [6.295, 7.074, 20.004], [9.81, 7.117, 22.18], [2.811, 5.675, 23.7], [1.819, 0.625, 17.045], [9.676, 7.485, 20.02], [6.282, 2.107, 20.06], [3.938, 4.839, 19.084], [2.81, 3.235, 23.637], [1.054, 3.274, 21.688], [9.81, 0.43, 23.706], [2.809, 1.863, 22.168], [8.058, 3.274, 21.685], [3.615, 9.314, 15.112], [9.809, 5.675, 23.7], [1.06, 5.999, 21.886], [1.42, 8.02, 17.343], [1.059, 8.525, 21.698], [8.412, 5.472, 15.621], [1.059, 9.781, 23.281], [6.31, 7.117, 22.178], [6.308, 3.232, 23.639], [3.098, 9.464, 17.032], [7.932, 8.48, 18.228], [6.999, 6.205, 17.018], [4.56, 5.999, 21.881], [2.809, 8.487, 23.652], [9.344, 2.662, 12.181], [4.331, 7.939, 17.668], [10.028, 2.101, 20.009], [4.78, 5.497, 13.426], [1.018, 8.337, 13.534], [9.127, 3.918, 12.758], [5.744, 3.394, 13.509], [7.183, 2.954, 16.554], [4.953, 1.683, 16.576], [2.342, 2.648, 15.81], [9.417, 6.011, 17.343], [8.242, 4.117, 13.752], [4.733, 0.298, 17.098], [4.817, 5.49, 17.142], [8.337, 3.126, 17.234], [5.721, 7.759, 14.234], [3.49, 10.102, 14.04], [2.879, 7.365, 20.148], [2.547, 5.32, 16.019], [1.751, 6.148, 13.7]]}, "structure_after_r2SCAN": {"cell_angstrom": [10.5, 10.5, 29.0], "elements": "Si O O O O O Si Si Si O O Si O O O O Si O Si O O Si Si O O O Si O O Si O O Si Si O Si O Si O O Si Si Si O O O O O Si O O O O O O O O O Si O O O Si O Si O Si O O O Si O Hf Hf Hf O O O O O O O O O O O O Hf Hf Hf O O Hf Hf Hf O Hf Hf O Hf Hf O O O O O Hf O O O Hf Hf O Hf O O O Hf O Hf O O O O O O O O Hf O O O O O O Hf Hf Hf O Hf O O O O O O O O O B La B B La O O O La O O B O O La", "tags": "11100010111010010101100000010100011110001100100101010010101101101001010122221122211221111112112221212121112211112111221221111222221221212221112211111111111111111111", "positions_angstrom": [[9.895, 6.144, 10.947], [9.106, 5.235, 9.878], [4.743, 9.486, 10.113], [1.648, 9.165, 5.672], [3.771, 7.743, 5.294], [7.476, 1.032, 5.935], [2.831, 3.325, 11.931], [8.667, 5.42, 8.348], [7.674, 8.684, 14.255], [1.596, 2.436, 11.386], [6.506, 3.636, 11.05], [5.131, 8.196, 6.081], [0.345, 0.4, 12.703], [7.151, 5.95, 8.228], [3.136, 3.356, 7.237], [7.866, 9.278, 12.713], [9.757, 3.975, 6.325], [10.243, 5.107, 12.158], [4.71, 3.02, 7.209], [4.164, 2.674, 11.29], [1.925, 4.573, 9.172], [0.182, 9.459, 6.288], [2.316, 7.725, 5.99], [6.136, 0.165, 7.957], [9.752, 8.157, 5.95], [8.655, 4.036, 7.514], [6.038, 0.501, 6.397], [8.708, 7.44, 14.399], [9.465, 2.635, 5.52], [2.233, 5.781, 10.168], [4.958, 1.707, 6.271], [1.26, 6.576, 5.571], [10.224, 6.617, 6.135], [4.018, 9.37, 11.566], [7.249, 2.325, 16.321], [5.526, 2.624, 10.324], [0.601, 5.805, 15.028], [5.891, 5.716, 7.239], [1.317, 1.88, 8.539], [0.708, 3.971, 7.043], [6.116, 10.256, 9.556], [5.552, 7.149, 12.907], [0.189, 0.71, 8.697], [9.818, 6.382, 7.707], [9.113, 7.535, 11.138], [0.458, 9.828, 7.864], [9.933, 0.17, 5.572], [6.17, 1.127, 10.395], [9.016, 1.282, 6.288], [2.773, 4.939, 11.446], [6.062, 6.858, 6.065], [10.333, 0.764, 10.268], [9.345, 1.273, 7.909], [4.539, 5.926, 8.131], [3.278, 7.007, 9.909], [2.402, 7.455, 7.6], [6.598, 7.241, 11.661], [9.585, 5.311, 5.397], [10.718, 1.603, 11.624], [2.763, 3.617, 13.5], [4.741, 8.423, 7.652], [2.422, 9.649, 11.502], [1.624, 9.923, 12.954], [5.104, 2.772, 8.753], [7.742, 8.376, 11.372], [5.697, 9.625, 5.574], [1.774, 3.389, 8.108], [0.9, 6.598, 10.546], [5.662, 4.224, 6.639], [4.189, 7.899, 12.337], [3.788, 7.325, 8.407], [7.338, 9.273, 10.054], [5.451, 5.182, 22.975], [8.951, 10.434, 22.993], [7.201, 2.517, 21.878], [8.951, 1.402, 21.601], [6.854, 10.376, 19.037], [5.133, 2.484, 15.023], [7.203, 9.14, 23.362], [5.452, 3.928, 21.39], [8.955, 9.183, 21.408], [3.7, 2.699, 19.755], [2.65, 0.451, 13.746], [7.199, 6.329, 23.408], [7.198, 1.083, 23.414], [5.177, 3.254, 17.254], [7.515, 4.972, 18.906], [1.546, 6.867, 16.664], [5.565, 8.926, 19.337], [7.559, 10.768, 17.181], [8.978, 1.297, 18.291], [5.451, 1.401, 21.593], [2.002, 8.737, 19.219], [1.465, 4.718, 19.438], [5.451, 10.436, 22.99], [1.951, 1.402, 21.594], [1.951, 5.183, 22.98], [8.666, 6.741, 18.634], [5.453, 9.181, 21.406], [8.9, 3.401, 19.023], [8.95, 5.181, 22.978], [10.075, 5.187, 19.245], [3.701, 1.086, 23.411], [0.858, 10.547, 19.169], [3.466, 10.363, 18.937], [7.152, 4.597, 15.584], [3.703, 7.771, 21.887], [10.698, 3.89, 23.354], [1.934, 3.61, 17.915], [4.686, 10.398, 12.643], [5.512, 3.858, 19.21], [2.182, 1.613, 18.834], [10.704, 9.142, 23.364], [9.399, 10.07, 19.442], [1.928, 6.481, 18.557], [7.71, 9.827, 15.368], [8.952, 6.657, 21.595], [10.7, 2.52, 21.882], [7.16, 7.74, 19.74], [10.703, 7.773, 21.888], [3.703, 6.33, 23.408], [2.617, 1.255, 16.906], [10.535, 8.123, 19.748], [7.175, 2.659, 19.785], [4.792, 5.541, 18.666], [3.702, 3.89, 23.346], [1.946, 3.929, 21.396], [10.702, 1.085, 23.415], [3.701, 2.519, 21.876], [8.951, 3.93, 21.393], [4.307, 9.809, 14.932], [10.701, 6.33, 23.408], [1.953, 6.654, 21.594], [2.199, 8.727, 17.115], [1.952, 9.18, 21.406], [9.07, 5.876, 15.526], [1.951, 10.436, 22.989], [7.202, 7.772, 21.886], [7.2, 3.888, 23.347], [3.87, 10.108, 16.83], [8.806, 9.144, 17.902], [7.708, 6.749, 16.9], [5.452, 6.655, 21.59], [3.701, 9.142, 23.36], [9.658, 2.732, 12.141], [5.146, 8.595, 17.412], [10.881, 2.735, 19.754], [5.106, 5.69, 13.397], [1.444, 8.506, 13.666], [9.554, 4.005, 12.696], [6.37, 3.666, 13.359], [7.8, 3.598, 16.271], [5.694, 2.242, 16.332], [3.015, 3.299, 15.797], [10.113, 6.71, 17.11], [8.76, 4.252, 13.746], [5.534, 0.873, 16.848], [5.462, 6.254, 16.651], [8.986, 3.894, 16.884], [6.191, 7.911, 14.202], [3.94, 10.437, 13.823], [3.739, 7.968, 19.86], [3.135, 5.957, 15.743], [2.244, 6.309, 13.486]]}, "run_times": ["melt and quench of 2 cells with the learned potential PET-MAD, 64 runs (164 atoms): 2,577 to 6,967 s each on 4 vCPUs (AMD EPYC, Intel Xeon).", "r²SCAN relaxation, 128 runs (164 atoms): 108 to 1,309 s each on 16 vCPUs (AMD EPYC, Intel Xeon).", "HSE06 single point, 4 runs (164 atoms): 462 to 639 s each on 16 vCPUs (AMD EPYC)."]}